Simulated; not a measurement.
{"formula": "BaMgMoF7", "space_group": "P2_1/c", "property": "orbital make-up of the electronic states", "method": {"name": "r²SCAN+U (U = 2.7 eV on Mo), with Löwdin's projections of the states", "program": "our DFT code", "known_error": "In our tests on eleven compounds of Cr to Ni, VASP's U, which acts on other orbitals than our DFT code's, gave the d states 1 to 9 points more of the valence edge, in one made the lowest empty state another band's, and moved the d states' centre up by up to 0.4 eV and the anion's p down by up to 0.6 in the five where those were compared, while another choice of orbitals often changes a share by 10 to 60% of itself."}, "notes": ["Our DFT code projects the states on free atoms' orbitals, made orthogonal by Löwdin's method, and our own script averages over energy, so counts and shares are approximate.", "A shell's centre is the mean energy of the middle 80% of its filled states, over all its element's atoms, and its marks are the means around their 10% and 90% points. Its count includes its share of the bonds, so a formally empty shell has one too.", "What a shell has below the lowest energy that is counted, as in the 2s bands of N, O and F, is left out, so its count can be short.", "Energies are from the valence-band top, and states are counted down to −12 eV, or −17 for Ba 5p. A shell may have gaps between its marks, so its centre is a mean and needn't be a level. Weight in a distant band can pull a mark far out, and the centre too.", "The U lowers the filled states of the shell that it acts on and raises the empty ones, so these figures depend on its size.", "The shares of the highest filled and the lowest empty state are means over any states that are degenerate with them. Those within 0.3 eV can differ, since a flatter band nearby can outweigh that state.", "The rest of the states lies in shells that aren't named, such as most elements' outer s, or in no orbital, as between the atoms. Most metals' empty p shells aren't projected on, so their neighbours' counts and shares take in part of that weight.", "The empty d shell of Ba is projected on for the shares, and not for the counts.", "The d shell of Ba is wide enough to take in part of the neighbours' states, so its weight in the filled states can be too high.", "These states are calculated without spin–orbit coupling, which would split Ba 5p.", "The remaining notes are on the crystal's structure and ground state.", "The gap in r²SCAN+U may be too narrow, but a U on Mo or W can also open a gap in a crystal that is really a metal.", "r²SCAN+U can choose the wrong magnetic order, or give one to a crystal that really has none."], "caution": "The crystal's structure or ground state is in some doubt; see the notes after the results.", "values": {"filled_shells": {"Ba 5p": {"electrons_per_atom": 6.0, "centre_eV": -10.9, "lower_mark_eV": -11.0, "upper_mark_eV": -10.1}, "Mo 4d": {"electrons_per_atom": 3.8, "centre_eV": -2.33, "lower_mark_eV": -5.8, "upper_mark_eV": 0.0}, "F 2p": {"electrons_per_atom": 5.7, "centre_eV": -4.09, "lower_mark_eV": -5.6, "upper_mark_eV": -2.8}}, "shares_within_0.3_eV_of_the_valence_band_top_percent": {"Mo 4d": 69, "F 2p": 28, "the rest": 2}, "shares_within_0.3_eV_of_the_conduction_band_bottom_percent": {"Mo 4d": 84, "F 2p": 10, "Ba 5d": 2, "the rest": 4}, "shares_of_the_highest_filled_state_percent": {"Mo 4d": 68, "F 2p": 30, "the rest": 2}, "shares_of_the_lowest_empty_state_percent": {"Mo 4d": 87, "F 2p": 7, "Ba 5d": 2, "the rest": 3}}, "structure": {"cell": {"a": 5.609, "b": 10.058, "c": 9.766, "beta": 92.7}, "sites": [["Ba", "4e", 0.2355, 0.174, 0.004], ["Mg", "4e", 0.1866, 0.6095, 0.8089], ["Mo", "4e", 0.3065, 0.6103, 0.1829], ["F", "4e", 0.0128, 0.7172, 0.2473], ["F", "4e", 0.1014, 0.5394, 0.6318], ["F", "4e", 0.1277, 0.061, 0.6232], ["F", "4e", 0.2432, 0.698, 0.9908], ["F", "4e", 0.3684, 0.0437, 0.3764], ["F", "4e", 0.394, 0.5408, 0.3738], ["F", "4e", 0.4732, 0.7142, 0.7461]], "relaxed_in": "r²SCAN+U (U = 2.7 eV on Mo)", "starting_structure": "a calculated one from the Materials Project"}, "ground_state": {"method": "r²SCAN+U", "program": "our DFT code", "energy_above_hull_meV_per_atom": 0, "magnetic_order": "antiferromagnetic", "kind_of_order_is_decided_in_this_method": false}, "notes_on_the_results": {"notes": ["The highest energy at which Ba 5p holds most of the states is −10.78 eV, and the next band begins 4.50 eV above that.", "The remaining notes are on the crystal's structure and ground state.", "The magnetic order is undecided, since the lowest states are too close to rank with confidence.", "The gap depends on the order: in r²SCAN+U and on the same k-points, another state, with a net moment of 1.5 μB per formula unit, has a gap that is 0.06 eV narrower."]}, "run_times": {"this_property": ["Our DFT code, r²SCAN+U single point with density of states, 2 runs (40 atoms, 45 k-points, 360-point k-mesh for the density of states, spin-polarised): 9.4 to 10 min each on 16 vCPUs (AMD EPYC).", "Of these, the runs added for the analysis of the shells (methods run: r²SCAN+U) used 2.5 vCPU-hours.", "Of these, the runs added for the analysis of the band edges (methods run: r²SCAN+U) used 2.7 vCPU-hours.", "A calculation may also rest on runs that weren't added for it."]}}